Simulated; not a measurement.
{"formula": "MgBeSi2P4", "space_group": "I-4", "property": "surface energy and band edges", "of": {"face": "(1 0 0)", "termination": "2 P, with MgBeSi2 at 1.25 Å beneath it as cut"}, "method": {"name": "r²SCAN on a slab, with HSE06 for the band edges that are marked so", "program": "dft", "known_error": "In our tests on ten faces, ionisation energies were on average 0.4 eV off in HSE06 and 0.8 in r²SCAN, and up to 1.1 and 1.7 too low (MgO), and seven faces' affinities 0.3 and 0.4 eV off on average, and up to 0.9 and 1.2; the surface energy is untested."}, "notes": ["The band edges are the crystal's own, and leave out the face's states in the gap.", "The cut parts a slightly buckled plane of atoms, and a face that ends in the whole plane can have very different values.", "The cut breaks 7.2 Mg–P (2.47 Å), 3.6 Be–P (2.23 Å) and 3.6 Si–P (2.27 Å) bonds per nm², for the two new faces together.", "The slab is bare and stoichiometric. A learned potential (PET-OMat) chose its cut and starting positions, from which r²SCAN relaxed it, with its middle held. A reconstruction may have been missed.", "The remaining notes are on the crystal's structure and ground state.", "The gap in r²SCAN is typically 20 to 30% too narrow, by our tests."], "values": {"surface_energy_J_per_m2": 0.97, "ionisation_energy_eV": 5.58, "electron_affinity_eV": 4.0, "ionisation_energy_hse06_eV": 5.85, "electron_affinity_hse06_eV": 3.88, "gap_at_face_eV": 1.06, "filled_surface_states_above_valence_top_eV": 0.51, "tensile_surface_stress_averaged_over_directions_N_per_m": 1.2, "outer_atoms_move_out_from_slab_middle_A": {"P": -0.15}}, "structure": {"cell": {"a": 5.368, "c": 10.417}, "sites": [["Mg", "2a", 0, 0, 0], ["Be", "2c", 0, 0.5, 0.25], ["Si", "2b", 0, 0, 0.5], ["Si", "2d", 0, 0.5, 0.75], ["P", "8g", 0.2288, 0.2354, 0.3657]], "relaxed_in": "r²SCAN", "starting_structure": "a calculated one from the Open Quantum Materials Database", "slab": {"atoms": 48, "thickness_A": 16.1, "surface_cell": {"a": 5.37, "b": 10.42, "gamma": 90.0}}}, "ground_state": {"method": "r²SCAN", "program": "dft", "energy_above_hull_meV_per_atom": 54, "magnetic_order": "none"}, "notes_on_the_results": {"notes": ["Relaxing forms new P–P bonds of 2.29 Å."]}, "run_times": {"this_property": ["The learned potential PET-OMat, first guess at the structure, which DFT may not use (8 atoms): 8 s on 4 vCPUs (AMD EPYC).", "The learned potential PET-OMat, screening and relaxations of candidate slabs, 3 runs (at most 128 atoms): from 58 s (1 face) to 4.2 min (14 faces) on 16 vCPUs (Intel Xeon), summing to 6.3 min.", "r²SCAN relaxation in a fixed cell, 2 runs (cell with vacuum): 20 s (24 atoms, 9 k-points, 5 steps) and 41 s (32 atoms, 6 k-points, 6 steps) on 4 vCPUs (Intel Xeon 6975P-C).", "r²SCAN single point, 4 runs: from 6 s (8 atoms, 112 k-points) to 32 s (32 atoms, 8 k-points, cell with vacuum) on 4 vCPUs (Intel Xeon), summing to 75 s.", "r²SCAN relaxation in a fixed cell, 8 runs (cell with vacuum): from 22 s (48 atoms, 6 k-points, 5 steps) to 3.0 min (80 atoms, 24 k-points, 6 steps) on 16 vCPUs (AMD EPYC), summing to 9.7 min.", "r²SCAN single point, 19 runs: from 8 s (16 atoms, 72 k-points) to 3.3 min (80 atoms, 54 k-points, cell with vacuum) on 16 vCPUs (AMD EPYC), summing to 21 min.", "r²SCAN single point, 2 runs (cell with vacuum): 12 s (24 atoms, 4 k-points) and 23 s (32 atoms, 6 k-points) on 4 vCPUs (AMD EPYC).", "r²SCAN single point with band energies, 2 runs (cell with vacuum): 42 s (48 atoms, 8 k-points, bands at 18 k-points) and 45 s (40 atoms, 16 k-points, bands at 20 k-points) on 16 vCPUs (AMD EPYC).", "r²SCAN single point with band energies, 2 runs (8 atoms, bands at 1 k-point): 5 s (75 k-points) and 6 s (4×4×4 k-mesh) on 4 vCPUs (AMD EPYC).", "HSE06 single point with band energies (8 atoms, 75 k-points, bands at 4 k-points): 11 s on 16 vCPUs (AMD EPYC).", "HSE06 single point, 4 runs (cell with vacuum): from 9 s (24 atoms, 4 k-points) to 2.9 min (48 atoms, 12 k-points) on 16 vCPUs (AMD EPYC), summing to 6.1 min.", "Together these used 12 vCPU-hours.", "These runs were for 4 cuts of its faces together."]}}